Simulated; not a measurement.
{"formula": "Cs2ZnGe3Te8", "space_group": "P2_12_12_1", "property": "relaxed structure and ground state", "method": {"name": "r²SCAN+rVV10", "program": "dft", "spin_orbit_shift_from": {"band gap": "r²SCAN+rVV10+SOC", "formation energy": "r²SCAN+rVV10+SOC"}, "in_general": "The crystal is relaxed with density functional theory in a plane-wave PAW code, using r²SCAN+rVV10, with spin. That is r²SCAN, a meta-GGA functional, with the nonlocal rVV10 term for dispersion forces. DFT starts from a learned potential's guess (PET-MAD or PET-OMat) where that lies near the starting structure, and from the starting structure too where the guess goes far. A few collinear magnetic orders are tried wherever a moment survives, and the relaxation keeps the starting symmetry unless such an order lowers it. All this is at 0 K, for perfectly ordered crystals, without zero-point energy, spin–orbit coupling or a Hubbard U."}, "values": {"volume_Å3_per_atom": 36.12, "density_g_per_cm3": 5.15, "formation_energy_eV_per_atom": -0.489, "cohesive_energy_eV_per_atom": 3.02, "band_gap_eV": 0.72, "least_direct_gap_eV": 0.74, "formation_energy_with_spin_orbit_eV_per_atom": -0.486, "band_gap_with_spin_orbit_eV": 0.66, "magnetic_order": "none"}, "structure": {"cell": {"a": 8.167, "b": 13.139, "c": 18.851}, "sites": [["Cs", "4a", 0.2468, 0.1125, 0.4496], ["Cs", "4a", 0.2441, 0.8185, 0.3498], ["Zn", "4a", 0.0108, 0.0013, 0.1546], ["Ge", "4a", 0.0025, 0.5132, 0.8475], ["Ge", "4a", 0.2345, 0.5695, 0.5183], ["Ge", "4a", 0.2429, 0.5585, 0.1755], ["Te", "4a", 0.0082, 0.8827, 0.5462], ["Te", "4a", 0.0128, 0.8873, 0.7615], ["Te", "4a", 0.021, 0.1212, 0.2679], ["Te", "4a", 0.0307, 0.1238, 0.0428], ["Te", "4a", 0.238, 0.3732, 0.5445], ["Te", "4a", 0.2403, 0.3745, 0.3427], ["Te", "4a", 0.2454, 0.1335, 0.6527], ["Te", "4a", 0.2489, 0.3625, 0.1494]], "relaxed_in": "r²SCAN+rVV10", "starting_structure": "a measured one from the Crystallography Open Database", "before_relaxation": {"space_group": "P2_12_12_1", "cell": {"a": 8.134, "b": 13.114, "c": 18.826}, "sites": [["Cs", "4a", 0.2474, 0.1158, 0.4498], ["Cs", "4a", 0.2467, 0.8198, 0.3487], ["Zn", "4a", 0.0118, 0.0002, 0.1543], ["Ge", "4a", 0.004, 0.5141, 0.847], ["Ge", "4a", 0.2366, 0.57, 0.517], ["Ge", "4a", 0.2428, 0.5558, 0.1761], ["Te", "4a", 0.0087, 0.8841, 0.5472], ["Te", "4a", 0.0134, 0.8905, 0.7621], ["Te", "4a", 0.0201, 0.1203, 0.268], ["Te", "4a", 0.0296, 0.1245, 0.0426], ["Te", "4a", 0.2394, 0.3754, 0.5457], ["Te", "4a", 0.2402, 0.3736, 0.3427], ["Te", "4a", 0.2434, 0.1342, 0.6518], ["Te", "4a", 0.2457, 0.3614, 0.1473]]}}, "measured": ["Measured at an unlisted temperature: a = 8.134 Å, b = 13.114 Å and c = 18.826 Å (Morris et al., Chemistry of Materials, 2013; COD 4001808). The relaxed volume is 0.7% larger. In the measured cell, the relaxed fractional coordinates put every atom within 0.05 Å of its measured place."], "notes_on_the_results": {"notes": ["Relaxed Cs₂ZnGe₃Te₈: space group P2_12_12_1, 56 atoms in the primitive cell, 36.12 Å³ per atom, 5.15 g/cm³", "Neighbours: Cs1 has 9 Te at 3.84 to 4.16 Å. Cs2 has 11 Te at 3.77 to 4.65 Å, 1 Cs at 4.30 Å, 1 Ge at 4.56 Å and 2 Zn at 4.66 and 4.79 Å [1 more Te at 5.42 Å]. Zn has 4 Te (1 at 2.64 and 3 at 2.66 Å) [ZnTe₄ tetrahedron, angles 99 to 116°]. Ge1, Ge2 and Ge3 have 4 Te at 2.54 to 2.64 Å [GeTe₄ tetrahedron, angles 99 to 117°]. Te1 and Te5 have 2 Ge at 2.62 to 2.64 Å (81 to 100° apart) and 3 Cs at 3.86 to 4.26 Å. Te2 has 2 Ge at 2.60 and 2.64 Å (98° apart) and 3 Cs (1 at 4.05, 1 at 4.07 and 1 at 4.65 Å). Te3 has 1 Ge at 2.54 Å, 1 Zn at 2.66 Å (Ge–Te–Zn 97°) and 3 Cs (1 at 3.89, 1 at 4.04 and 1 at 4.64 Å). Te4 has 1 Ge at 2.56 Å, 1 Zn at 2.66 Å (Ge–Te–Zn 98°) and 3 Cs (1 at 3.96, 1 at 4.00 and 1 at 4.15 Å). Te6 has 1 Ge at 2.57 Å, 1 Zn at 2.64 Å (Ge–Te–Zn 106°) and 1 Cs at 3.99 Å. Te7 has 1 Ge at 2.57 Å, 1 Zn at 2.66 Å (Ge–Te–Zn 100°) and 2 Cs at 3.77 and 3.84 Å. Te8 has 2 Ge at 2.62 and 2.63 Å (81° apart) and 2 Cs at 4.07 and 4.18 Å. The shortest Ge–Ge distance is 3.41 Å and Zn–Ge 3.89 Å.", "Formation energy: −0.489 eV per atom, from bcc Cs (space group Im-3m), hcp Zn (space group P6_3/mmc), Ge (space group Fd-3m) and trigonal Te (space group P3_121).", "Magnetism: no moments survive from a start with parallel spins.", "Band gap (r²SCAN+rVV10): 0.72 eV, indirect, from Γ to a point near k = (0, 0.33, 0). At their nearest, the two edges' k-points lie 0.16 Å⁻¹ apart. The least direct gap is 0.74 eV, at a point near k = (0, 0.28, 0). Here k is in the reciprocal axes of the conventional cell.", "Band gap in r²SCAN+rVV10, with spin–orbit coupling: 0.66 eV, against 0.72 eV without it. With it the gap is direct, or nearly so.", "In r²SCAN+rVV10 the coupling raises the formation energy by 0.003 eV per atom, to −0.486."]}, "run_times": {"this_calculation": ["The learned potential PET-MAD, first guess at the structure, which DFT may not use (56 atoms): 23 s on 4 vCPUs (AMD EPYC).", "r²SCAN+rVV10 single point, 3 runs (56 atoms): from 42 s (8 k-points) to 2.0 min (6 k-points, spin-polarised) on 16 vCPUs, summing to 4.6 min.", "r²SCAN+rVV10 relaxation, 2 runs (56 atoms): 1.9 min (12 k-points, 7 steps) and 2.4 min (24 k-points, 2 steps) on 16 vCPUs.", "r²SCAN+rVV10 single point with band energies, 2 runs (56 atoms, 12 k-points): 2.4 min (bands at 12 k-points) and 8.2 min (bands at 40 k-points) on 16 vCPUs (Intel Xeon).", "r²SCAN+rVV10+SOC single point with band energies (56 atoms, 8 k-points, bands at 15 k-points): 8.0 min on 16 vCPUs (AMD EPYC).", "Together these used 7.3 vCPU-hours."]}}